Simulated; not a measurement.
{"series": "Core levels after adsorption of the compounds MF3 on amorphous HfO₂ with 6.7 OH per nm²", "what_changes": "the central atom M", "about": "These values are gathered from the members' own records, and the series may have further members that aren't given here. A pair of members is compared in the methods that have both. The methods disagree on it if two put it in opposite orders, each by more than any stated margin, and it's otherwise too close to tell if one is within that margin. Signs are counted likewise. A percentage is null where the mean size is within the margin. Agreement between methods doesn't show that they're right.", "quantities": [{"quantity": "shift of the named atom's line from the free molecule's, in eV", "methods_and_checks": ["Plane-wave PAW DFT in VASP 6.6.1, as the difference of total energies with and without a core hole, corrected on a surface for the hole's periodic images. Each functional takes the same structure, which r²SCAN+rVV10 in our DFT code relaxed, mostly from a learned potential's proposal. Each element's binding energies are tied to one measured line, so the functionals' agreement on their size shows little, and it's their changes between members that test them. The runs have a frozen core, and on our test molecules r²SCAN's 2p shifts of Al, Si, P and S were on average 6 to 7% larger than all-electron PySCF's, by up to 0.6 eV, and some metals' were off by as large a share or more. A small shift whose initial- and final-state parts nearly cancel can be off by a larger one. A member with unlike atoms of an element gives the sort that its note names. Unless the quantity names an element, that atom can be of another element from one member to the next, as the one that binds comes first. Outside metals each face has its own zero, its vacuum level, so a change of binding energy between faces includes that of their potentials, and spectra wouldn't show it as it stands. Members can differ in their site and coverage, and their own records have the known errors."], "members": [{"member": "BF3", "note": "1s of B in BF3, bonded to 3 F, and to O of the surface; counted from free BF3's B bonded to 3 F; its sort is unchecked against measurements", "r²SCAN": -4.28, "HSE06": -4.31, "PBEsol": -4.23}, {"member": "ClF3", "note": "2p3/2 of Cl in ClF3, bonded to 3 F, and to O of the surface; counted from free ClF3's Cl bonded to 3 F; its own record has a doubt; its sort is unchecked against measurements. Its energy was slow to settle, probably as electrons drifted into a level that the hole pulls down, so every functional's value may include some or all of that transfer. Its values, but for PBEsol's, are from a second start, which stops sooner, with less transfer of electrons, and where a transfer is real the first may be the better.", "r²SCAN": -4.7, "HSE06": -4.44, "PBEsol": -4.73}], "agreement": {"margin": 0.1, "all methods": {"on_each_member's_sign": {"agree": 2, "disagree": 0}, "on_each_pair's_order": {"agree": 1, "disagree": 0}}, "HSE06 against r²SCAN": {"on_each_member's_sign": {"agree": 2, "disagree": 0}, "on_each_pair's_order": {"agree": 1, "disagree": 0}, "mean_difference": 0.115, "mean_absolute_difference_as_percent_of_the_mean_size": 3.2, "mean_absolute_difference_in_changes_between_members_as_percent_of_their_mean_size": 69.0}, "PBEsol against r²SCAN": {"on_each_member's_sign": {"agree": 2, "disagree": 0}, "on_each_pair's_order": {"agree": 1, "disagree": 0}, "mean_difference": 0.01, "mean_absolute_difference_as_percent_of_the_mean_size": 0.9, "mean_absolute_difference_in_changes_between_members_as_percent_of_their_mean_size": 19.0}}}, {"quantity": "F 1s binding energy from the clean face's vacuum level, in eV", "methods_and_checks": ["Plane-wave PAW DFT in VASP 6.6.1, as the difference of total energies with and without a core hole, corrected on a surface for the hole's periodic images. Each functional takes the same structure, which r²SCAN+rVV10 in our DFT code relaxed, mostly from a learned potential's proposal. Each element's binding energies are tied to one measured line, so the functionals' agreement on their size shows little, and it's their changes between members that test them. The runs have a frozen core, and on our test molecules r²SCAN's 2p shifts of Al, Si, P and S were on average 6 to 7% larger than all-electron PySCF's, by up to 0.6 eV, and some metals' were off by as large a share or more. A small shift whose initial- and final-state parts nearly cancel can be off by a larger one. A member with unlike atoms of an element gives the sort that its note names. Unless the quantity names an element, that atom can be of another element from one member to the next, as the one that binds comes first. Outside metals each face has its own zero, its vacuum level, so a change of binding energy between faces includes that of their potentials, and spectra wouldn't show it as it stands. Members can differ in their site and coverage, and their own records have the known errors."], "members": [{"member": "BF3", "note": "1s of F in BF3, bonded to B, and to Hf of the surface; its sort is unchecked against measurements", "r²SCAN": 690.71, "HSE06": 690.68, "PBEsol": 690.65}, {"member": "ClF3", "note": "1s of F in ClF3, bonded to Cl, and to Hf of the surface; its own record has a doubt; its sort is unchecked against measurements. Its energy was slow to settle, probably as electrons drifted into a level that the hole pulls down, so every functional's value may include some or all of that transfer.", "r²SCAN": 689.05, "HSE06": 689.0, "PBEsol": 689.08}], "agreement": {"margin": 0.1, "all methods": {"on_each_member's_sign": {"agree": 2, "disagree": 0}, "on_each_pair's_order": {"agree": 1, "disagree": 0}}, "HSE06 against r²SCAN": {"on_each_member's_sign": {"agree": 2, "disagree": 0}, "on_each_pair's_order": {"agree": 1, "disagree": 0}, "mean_difference": -0.04, "mean_absolute_difference_as_percent_of_the_mean_size": 0.0, "mean_absolute_difference_in_changes_between_members_as_percent_of_their_mean_size": 1.2}, "PBEsol against r²SCAN": {"on_each_member's_sign": {"agree": 2, "disagree": 0}, "on_each_pair's_order": {"agree": 1, "disagree": 0}, "mean_difference": -0.015, "mean_absolute_difference_as_percent_of_the_mean_size": 0.0, "mean_absolute_difference_in_changes_between_members_as_percent_of_their_mean_size": 5.4}}}, {"quantity": "shift from the substrate's own line, of a surface atom that the species has changed, in eV", "methods_and_checks": ["Plane-wave PAW DFT in VASP 6.6.1, as the difference of total energies with and without a core hole, corrected on a surface for the hole's periodic images. Each functional takes the same structure, which r²SCAN+rVV10 in our DFT code relaxed, mostly from a learned potential's proposal. Each element's binding energies are tied to one measured line, so the functionals' agreement on their size shows little, and it's their changes between members that test them. The runs have a frozen core, and on our test molecules r²SCAN's 2p shifts of Al, Si, P and S were on average 6 to 7% larger than all-electron PySCF's, by up to 0.6 eV, and some metals' were off by as large a share or more. A small shift whose initial- and final-state parts nearly cancel can be off by a larger one. A member with unlike atoms of an element gives the sort that its note names. Unless the quantity names an element, that atom can be of another element from one member to the next, as the one that binds comes first. Outside metals each face has its own zero, its vacuum level, so a change of binding energy between faces includes that of their potentials, and spectra wouldn't show it as it stands. Members can differ in their site and coverage, and their own records have the known errors."], "members": [{"member": "BF3", "note": "4f7/2 of surface Hf bonded to 6 O, and to F of the species; its sort is unchecked against measurements", "r²SCAN": 0.41, "HSE06": 0.44, "PBEsol": 0.39}, {"member": "NF3", "note": "4f7/2 of surface Hf bonded to 6 O, and to N of the species; its sort is unchecked against measurements", "r²SCAN": 0.27, "HSE06": 0.3, "PBEsol": 0.25}, {"member": "ClF3", "note": "4f7/2 of surface Hf bonded to 7 O, and to F of the species; its sort is unchecked against measurements", "r²SCAN": 0.57, "HSE06": 0.6, "PBEsol": 0.53}], "agreement": {"margin": 0.1, "all methods": {"on_each_member's_sign": {"agree": 3, "disagree": 0}, "on_each_pair's_order": {"agree": 3, "disagree": 0}}, "HSE06 against r²SCAN": {"on_each_member's_sign": {"agree": 3, "disagree": 0}, "on_each_pair's_order": {"agree": 3, "disagree": 0}, "mean_difference": 0.03, "mean_absolute_difference_as_percent_of_the_mean_size": 7.2, "mean_absolute_difference_in_changes_between_members_as_percent_of_their_mean_size": 0.0}, "PBEsol against r²SCAN": {"on_each_member's_sign": {"agree": 3, "disagree": 0}, "on_each_pair's_order": {"agree": 3, "disagree": 0}, "mean_difference": -0.0267, "mean_absolute_difference_as_percent_of_the_mean_size": 6.4, "mean_absolute_difference_in_changes_between_members_as_percent_of_their_mean_size": 6.7}}}]}